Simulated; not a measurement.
{"material": "amorphous SiO₂/largely crystalline HfO₂ with an oxide layer of 75% Po and 25% In", "family": "dipole layers between amorphous silica and largely crystalline hafnia", "design": {"dopant": "Po", "codopant": "In", "share": 25}, "added_cations_1e14_per_cm2": {"In": 1.81, "Po": 5.44}, "method": "Learned potentials made this structure. NEP89 quenched the two films, and PET-MAD relaxed them, and then, with every mass set to 25 u, melted the middle of the stack at 5000 K, held it at 3200 K for 4.5 ps, cooled it to 1400 K in 9 ps and then to 100 K, and relaxed it. r²SCAN at 500 eV (PAW, Γ point, dipole correction) then relaxed it for up to 12 steps, towards 0.12 eV/Å. Atoms tagged 0 stayed where the potentials put them, and those tagged 2 moved as one body. The undoped stacks' and crystalline oxides' values were calculated beforehand in the DFT code, with the same PAW files. A threshold shift is the vacuum step of a blank, which is the same stack with a layer of HfO₂, less this stack's.", "check_against_measurements": "This method missed its check: for six elements, differences between mean shifts were 0.32 V off, where 0.25 was allowed and predicting no change gives 0.44. That supports a large change's direction, and not its size. The other quantities are unchecked. No measured shift was compared for In. No measured shift was compared for Po.", "limits": "There is no silicon channel, gate metal or fixed charge, and the layer was put at the interface by hand. The potentials have no explicit long-range electrostatics. PET-MAD's energies favour large dipoles more than r²SCAN's do, so it probably exaggerates differences between layers. The slab's free faces can set its gap. The melt's height is fixed by an assumed volume for each oxide, which the added thickness mostly repeats.", "note": "This is one small glass. Its step scatters from glass to glass by 0.6 to 1.2 V, depending on the layer, so only the mean of many is a prediction. A state's shares are as the DFT code divides it among the atoms, and another division would give other shares.", "zero_of_the_shifts": "The blank only adds HfO₂ to HfO₂, which should shift nothing, yet its vacuum step lies 0.26 ± 0.05 V from that of the stack with no layer, for an unknown cause. So the zero of these shifts is unsure by about that much, and those from the blank were mostly more negative than the measured ones.", "threshold_shift_of_all_cells_V": {"mean": -0.716, "standard_error": 0.068, "cells": 125, "mean_from_the_stack_with_no_layer": -0.455}, "r2SCAN": {"vacuum_step_hafnia_less_silica_eV": -1.689, "slab_gap_eV": 3.317, "highest_filled_state_shares": {"Si": 0.01, "O": 0.92, "Hf": 0.01, "In": 0.01, "Po": 0.05}, "lowest_empty_state_shares": {"Si": 0.02, "O": 0.48, "Hf": 0.03, "In": 0.16, "Po": 0.3}, "threshold_shift_V": -0.163, "largest_force_left_eV_per_angstrom": 0.238, "dopants": {"In": {"effective_coordination_number": 4.25, "oxygen_bond_angstrom": 2.096, "share_of_its_oxygens_on_Si": 0.33, "share_of_its_oxygens_on_Hf": 0.56}, "Po": {"effective_coordination_number": 3.94, "oxygen_bond_angstrom": 2.107, "share_of_its_oxygens_on_Si": 0.26, "share_of_its_oxygens_on_Hf": 0.61}}, "Si_O_Si_bridges": 40, "oxygens_on_one_Si": 16, "O_O_bonds": 0}, "structure_from_the_learned_potentials": {"cell_angstrom": [10.5, 10.5, 29.0], "elements": "Si Si Si O O O O O Si O O O O O O O O O Si O Si O O O Si O O O O O Si O Si O O Si Si O Si Si Si O O O Si O O O Si O O Si O Si Si O O O O O O O O Si O O O Si Si O Si Si Hf O O Hf Hf O Hf O O O O O O Hf O Hf O Hf Hf O O Hf Hf O O O O Hf O O Hf O O O O Hf Hf Hf O Hf O O O O O Hf O O O O O Hf O Hf Hf O Hf O O O Hf O Hf O O O O O Hf O O O O O O In O O Po O O Po In O O O O Po O O Po Po O Po O", "tags": "10100011001001011011010010101011010110001111011001101101000110010101100012212221222112122222121212221112112111221111212111212122111122222121112111111111111111111111111", "positions_angstrom": [[6.142, 9.292, 10.472], [5.356, 6.507, 5.768], [5.656, 1.421, 9.052], [4.18, 5.397, 5.607], [1.628, 4.806, 5.535], [1.114, 8.47, 7.702], [5.144, 2.007, 10.45], [6.25, 6.103, 11.492], [8.049, 5.33, 5.98], [6.78, 2.412, 8.432], [9.778, 3.859, 19.933], [6.089, 2.103, 5.916], [2.906, 4.525, 7.831], [4.076, 1.42, 12.747], [0.042, 10.028, 5.903], [7.455, 8.513, 11.061], [3.76, 4.227, 17.899], [6.75, 5.894, 5.174], [3.028, 5.561, 9.098], [5.291, 9.824, 11.728], [1.043, 8.726, 6.11], [5.363, 8.1, 9.709], [2.514, 9.02, 5.55], [9.442, 9.755, 8.236], [0.577, 1.952, 9.323], [4.476, 9.098, 7.454], [2.731, 9.786, 11.9], [7.927, 3.803, 6.488], [0.352, 0.204, 12.337], [8.487, 1.21, 6.685], [10.127, 3.905, 10.258], [1.608, 1.005, 10.139], [0.017, 8.71, 8.86], [10.414, 4.517, 11.731], [3.513, 2.834, 5.894], [4.079, 10.27, 12.695], [8.149, 8.802, 16.23], [0.571, 7.324, 5.449], [4.574, 1.642, 6.267], [4.758, 7.742, 8.288], [5.326, 2.261, 12.053], [9.675, 2.296, 10.174], [6.363, 10.482, 9.403], [8.012, 6.62, 18.367], [0.358, 5.767, 5.888], [1.021, 3.519, 9.426], [0.727, 9.084, 10.263], [5.62, 6.753, 7.35], [9.351, 6.058, 8.414], [1.873, 5.798, 10.217], [9.082, 4.854, 9.463], [4.083, 9.208, 5.873], [4.365, 5.077, 9.934], [4.007, 3.91, 16.308], [9.804, 0.37, 7.107], [9.658, 7.396, 9.225], [4.896, 7.964, 5.148], [0.142, 5.61, 7.509], [4.504, 1.344, 7.872], [8.629, 6.529, 12.509], [5.117, 3.857, 12.212], [0.369, 1.413, 7.812], [4.37, 0.25, 5.449], [4.851, 5.273, 11.467], [9.456, 5.36, 5.153], [3.692, 6.015, 12.335], [3.315, 7.041, 8.454], [1.375, 10.252, 11.158], [7.253, 7.249, 12.072], [8.207, 6.273, 7.3], [3.06, 4.377, 6.208], [7.349, 2.369, 6.896], [6.276, 7.73, 18.432], [9.795, 5.278, 23.795], [6.298, 8.085, 23.851], [7.964, 10.414, 19.715], [1.048, 9.236, 23.42], [9.797, 0.028, 23.796], [8.046, 3.986, 23.424], [4.509, 1.379, 18.192], [1.047, 7.766, 22.029], [1.045, 5.242, 21.837], [2.796, 5.279, 23.791], [3.151, 2.499, 16.203], [9.497, 2.239, 13.673], [2.797, 1.403, 22.321], [6.756, 5.387, 14.432], [8.049, 9.235, 23.424], [6.294, 2.836, 23.852], [6.296, 1.399, 22.326], [1.046, 3.986, 23.419], [8.044, 2.515, 22.038], [6.268, 1.065, 20.28], [2.798, 6.653, 22.321], [7.934, 5.043, 19.66], [4.555, 10.492, 21.838], [4.594, 9.234, 17.799], [2.798, 8.089, 23.846], [4.552, 5.243, 21.839], [4.547, 3.986, 23.421], [1.118, 3.768, 18.114], [2.776, 6.437, 20.094], [1.076, 10.282, 19.68], [8.047, 7.766, 22.035], [0.977, 8.995, 18.015], [1.294, 1.12, 18.214], [8.046, 5.239, 21.841], [2.744, 7.712, 18.326], [1.685, 5.713, 12.224], [2.74, 2.506, 18.592], [4.549, 7.767, 22.033], [9.794, 1.4, 22.324], [9.586, 7.979, 16.318], [7.908, 1.279, 18.292], [9.728, 9.148, 19.866], [6.241, 6.396, 20.169], [8.046, 10.49, 21.841], [6.754, 2.7, 17.306], [6.296, 5.276, 23.798], [9.828, 1.139, 20.112], [8.28, 9.876, 15.089], [2.808, 3.869, 20.115], [1.045, 10.492, 21.837], [9.819, 7.671, 18.531], [9.8, 8.088, 23.847], [4.612, 10.437, 19.703], [4.55, 9.236, 23.422], [1.044, 2.515, 22.03], [1.078, 5.064, 19.737], [3.527, 5.169, 15.411], [0.915, 0.374, 15.206], [1.007, 6.48, 18.247], [6.298, 6.65, 22.325], [4.547, 2.517, 22.032], [9.796, 6.651, 22.323], [6.297, 0.026, 23.8], [2.798, 0.029, 23.79], [9.707, 5.243, 14.932], [2.795, 2.839, 23.845], [2.413, 7.658, 16.22], [4.515, 5.105, 19.658], [2.851, 1.149, 20.215], [9.797, 2.838, 23.848], [6.283, 9.111, 19.838], [9.826, 6.375, 20.179], [2.857, 9.158, 19.758], [4.173, 9.718, 14.21], [7.658, 1.213, 14.433], [6.493, 7.954, 13.351], [8.029, 2.625, 15.84], [4.128, 0.335, 16.242], [6.177, 3.982, 19.25], [1.652, 4.332, 13.691], [0.885, 1.698, 13.667], [0.892, 8.962, 15.77], [1.275, 6.985, 13.758], [6.704, 1.811, 12.731], [7.984, 9.146, 17.856], [6.763, 7.833, 16.205], [9.826, 2.531, 18.322], [5.561, 3.746, 16.123], [5.985, 0.961, 15.991], [1.397, 5.632, 15.326], [8.556, 4.642, 13.496], [4.57, 6.664, 18.205], [5.513, 6.881, 14.744], [8.295, 3.979, 17.938]]}, "structure_after_r2SCAN": {"cell_angstrom": [10.5, 10.5, 29.0], "elements": "Si Si Si O O O O O Si O O O O O O O O O Si O Si O O O Si O O O O O Si O Si O O Si Si O Si Si Si O O O Si O O O Si O O Si O Si Si O O O O O O O O Si O O O Si Si O Si Si Hf O O Hf Hf O Hf O O O O O O Hf O Hf O Hf Hf O O Hf Hf O O O O Hf O O Hf O O O O Hf Hf Hf O Hf O O O O O Hf O O O O O Hf O Hf Hf O Hf O O O Hf O Hf O O O O O Hf O O O O O O In O O Po O O Po In O O O O Po O O Po Po O Po O", "tags": "10100011001001011011010010101011010110001111011001101101000110010101100012212221222112122222121212221112112111221111212111212122111122222121112111111111111111111111111", "positions_angstrom": [[6.166, 9.284, 10.441], [5.356, 6.507, 5.768], [5.65, 1.424, 9.042], [4.18, 5.397, 5.607], [1.628, 4.806, 5.535], [1.114, 8.47, 7.702], [5.04, 2.029, 10.401], [6.184, 6.0, 11.536], [8.049, 5.33, 5.98], [6.78, 2.412, 8.432], [9.441, 4.241, 19.52], [6.089, 2.103, 5.916], [2.906, 4.525, 7.831], [4.055, 1.391, 12.768], [0.042, 10.028, 5.903], [7.439, 8.455, 11.045], [3.59, 4.508, 17.494], [6.75, 5.894, 5.174], [2.979, 5.578, 9.081], [5.287, 9.89, 11.648], [1.043, 8.726, 6.11], [5.352, 8.099, 9.712], [2.514, 9.02, 5.55], [9.442, 9.755, 8.236], [0.582, 1.977, 9.302], [4.476, 9.098, 7.454], [2.697, 9.787, 11.844], [7.927, 3.803, 6.488], [0.33, 0.31, 12.295], [8.487, 1.21, 6.685], [10.111, 3.911, 10.215], [1.63, 1.052, 10.125], [0.017, 8.71, 8.86], [10.447, 4.519, 11.653], [3.513, 2.834, 5.894], [4.056, 10.249, 12.6], [7.882, 9.054, 15.921], [0.571, 7.324, 5.449], [4.574, 1.642, 6.267], [4.758, 7.742, 8.288], [5.208, 2.324, 11.991], [9.691, 2.293, 10.172], [6.386, 10.499, 9.398], [7.682, 6.975, 18.0], [0.358, 5.767, 5.888], [0.992, 3.546, 9.349], [0.699, 9.121, 10.263], [5.62, 6.753, 7.35], [9.351, 6.058, 8.414], [1.804, 5.863, 10.162], [9.044, 4.848, 9.438], [4.083, 9.208, 5.873], [4.272, 5.089, 9.964], [3.651, 4.119, 15.887], [9.804, 0.37, 7.107], [9.67, 7.39, 9.235], [4.896, 7.964, 5.148], [0.142, 5.61, 7.509], [4.504, 1.344, 7.872], [8.422, 6.54, 12.778], [4.804, 3.871, 12.242], [0.369, 1.413, 7.812], [4.37, 0.25, 5.449], [4.708, 5.317, 11.499], [9.456, 5.36, 5.153], [3.585, 6.158, 12.344], [3.315, 7.041, 8.454], [1.342, 10.307, 11.131], [7.15, 7.212, 12.086], [8.207, 6.273, 7.3], [3.06, 4.377, 6.208], [7.349, 2.369, 6.896], [5.962, 8.072, 18.067], [9.447, 5.662, 23.387], [5.95, 8.469, 23.442], [7.653, 10.802, 19.31], [0.7, 9.62, 23.011], [9.449, 0.412, 23.388], [7.697, 4.37, 23.016], [4.227, 1.774, 17.763], [0.699, 8.15, 21.62], [0.697, 5.626, 21.429], [2.447, 5.663, 23.382], [2.548, 2.915, 15.877], [9.476, 2.308, 13.898], [2.449, 1.787, 21.912], [6.422, 5.717, 14.83], [7.7, 9.619, 23.015], [5.945, 3.22, 23.443], [5.948, 1.783, 21.918], [0.698, 4.37, 23.01], [7.696, 2.899, 21.629], [5.943, 1.467, 19.841], [2.449, 7.036, 21.912], [7.608, 5.409, 19.286], [4.207, 10.876, 21.43], [4.166, 9.629, 17.358], [2.449, 8.473, 23.438], [4.204, 5.627, 21.431], [4.199, 4.37, 23.013], [0.783, 4.174, 17.7], [2.447, 6.813, 19.688], [0.717, 10.664, 19.279], [7.699, 8.149, 21.626], [0.614, 9.358, 17.634], [0.87, 1.528, 17.836], [7.698, 5.623, 21.432], [2.404, 8.099, 17.95], [1.482, 5.827, 12.145], [2.374, 2.877, 18.131], [4.201, 8.151, 21.624], [9.446, 1.784, 21.915], [9.26, 8.131, 16.0], [7.612, 1.634, 17.824], [9.406, 9.534, 19.548], [5.894, 6.75, 19.764], [7.698, 10.874, 21.433], [6.288, 3.021, 17.135], [5.948, 5.66, 23.389], [9.451, 1.55, 19.685], [8.279, 10.101, 14.802], [2.462, 4.249, 19.672], [0.697, 10.876, 21.428], [9.492, 8.052, 18.2], [9.452, 8.472, 23.438], [4.262, 10.851, 19.312], [4.202, 9.62, 23.013], [0.696, 2.899, 21.621], [0.733, 5.427, 19.35], [3.352, 5.515, 15.137], [1.198, 0.472, 14.926], [0.671, 6.844, 17.874], [5.95, 7.034, 21.916], [4.199, 2.901, 21.623], [9.448, 7.035, 21.914], [5.949, 0.41, 23.391], [2.45, 0.413, 23.381], [9.5, 5.303, 15.225], [2.446, 3.222, 23.436], [2.103, 7.948, 15.897], [4.159, 5.472, 19.258], [2.52, 1.548, 19.78], [9.449, 3.222, 23.44], [5.928, 9.519, 19.387], [9.476, 6.743, 19.792], [2.514, 9.562, 19.362], [4.164, 9.638, 14.106], [7.509, 1.416, 14.312], [6.205, 7.984, 13.18], [7.61, 3.113, 15.497], [4.004, 0.573, 15.83], [5.814, 4.295, 18.924], [1.45, 4.515, 13.672], [0.832, 1.905, 13.538], [0.504, 9.12, 15.292], [0.894, 7.165, 13.604], [6.662, 2.003, 12.568], [7.789, 9.483, 17.527], [6.399, 8.287, 15.919], [9.475, 2.93, 17.888], [5.088, 3.524, 15.612], [5.93, 0.968, 15.789], [1.109, 5.858, 15.222], [8.076, 4.73, 13.999], [4.246, 7.046, 17.798], [5.06, 7.181, 14.58], [7.848, 4.31, 17.599]]}, "run_times": ["melt and quench of 2 cells with the learned potential PET-MAD, 64 runs (167 atoms): 2,156 to 4,934 s each on 4 vCPUs (AMD EPYC, Intel Xeon).", "r²SCAN relaxation, 125 runs (167 atoms): 555 to 2,486 s each on 16 vCPUs (AMD EPYC, Intel Xeon).", "HSE06 single point, 4 runs (167 atoms): 668 to 1,699 s each on 16 vCPUs (AMD EPYC, Intel Xeon)."]}